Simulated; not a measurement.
{"formula": "UBN", "space_group": "Cmcm", "property": "altermagnetism and spin splitting", "method": {"name": "r²SCAN", "program": "dft", "known_error": "Its classing of a given order agreed with a second analysis for all 137 antiferromagnets in our tests, so it is as sure as the calculated order and structure."}, "notes": ["In the calculated order, spins are parallel out to 3.28 Å, and opposed in all of the U–U pairs at 3.61 Å and in half at 3.65 Å. The real crystal's pattern can be another.", "The values leave out spin–orbit coupling.", "The remaining notes are on the crystal's structure and ground state.", "A partly filled 5f shell has several states in r²SCAN, and a calculation can end in one that is up to 0.1 eV per atom above the lowest, with another gap and another ranking of the magnetic orders. In our tests, r²SCAN's volumes for metals with moments on uranium ran from 4% too small to 7% too large. In our tests against measurement, r²SCAN bound U₂N₃ too strongly, by 0.12 to 0.15 eV per atom, though it had UN's formation energy right.", "The moments on uranium are the spins alone, without the orbital moment, which opposes the spin and is usually as large or larger. The real moments on uranium, and their order, may be quite different, and in many such metals they vanish.", "DFT can miss strong correlation in the 5f bands of uranium, so the real states at the Fermi level may be quite different.", "r²SCAN can give a metal moments that are too large, or that the real one lacks, and can choose the wrong order."], "values": {"is_altermagnet": false, "largest_spin_moment_within_a_sphere_μB": 1.51}, "structure": {"cell": {"a": 3.697, "b": 11.782, "c": 3.281}, "sites": [["U", "4c", 0, 0.1363, 0.25], ["B", "4c", 0, 0.4641, 0.25], ["N", "4c", 0, 0.3362, 0.25]], "relaxed_in": "r²SCAN", "starting_structure": "a measured one from the Crystallography Open Database"}, "ground_state": {"method": "r²SCAN", "program": "dft", "energy_above_hull_meV_per_atom": 0, "magnetic_order": "antiferromagnetic"}, "notes_on_the_results": {"notes": ["It isn't an altermagnet, since a translation takes one spin's atoms to the other's, which makes the two spins' bands the same at every k-point. None of the orders that were searched is one.", "The remaining notes are on the crystal's structure and ground state.", "Spin–orbit coupling takes the ground state's density of states at the Fermi level from 0.28 to 0.35 per eV per atom."]}}